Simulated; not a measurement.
{"material": "Os(0001) on PbWO₄(101) (scheelite structure)", "family": "metal films on oxides and halides", "design": {"metal": "Os(0001)", "substrate": "PbWO4(101)"}, "interface": "Os(0001) on PbWO₄(101) (scheelite structure)", "metal_structure": "hcp", "model": "A clean film on a clean face, at 0 K. It is strained to a common cell with at least six of its atoms to a layer, and never to a smaller one or a multiple of that, even where the two lattices match, so it usually meets the face at many different sites. The work of adhesion is the work to part them, or twice the metal's surface energy if that is less. The contact angle follows from it by the Young–Dupré equation.", "method": "r²SCAN+rVV10 with PAW at 450 eV, in the DFT code. The learned potential PET-MAD searched for the face's reconstruction and the film's placing, and DFT relaxed the lowest that it found, with the ceramic's lower half held and the film's outer layers rigid. There is no dipole correction. Each material's crystal and surface energy, and an insulator's band edges, were calculated once beforehand, and aren't among this design's timed runs.", "check_against_measurements": {"summary": "The work of adhesion was compared with published wetting, mostly read at second hand (Harding 1970, Ogino 1973, Li 1992, Gladkikh 2015, and others). Nearly all is of liquid drops, whose works were divided by 0.78, the median ratio of the liquids' measured tensions to the calculated surface energies. On 46 pairs, changes were 0.73 J/m² off, against 0.84 for predicting none, but changes of substrate alone were no better than predicting none, and Fe, Co and Ni on silica came out about 1 J/m² too low. So the least change is supported only for a change of metal. A single contact angle, fitted to all pairs, does better, at 0.60. Pairs that reacted in the laboratory were left out, though some are allowed here, such as Ti on MgO. The angle was not scored, and the height and the barrier are unchecked. Three pairs that were found later, on Y₂O₃ and BaTiO₃, were missed by 0.4 to 0.6 J/m², and leave those figures nearly as they are. Only 16 of the listed crystals were compared, so the rest are unchecked, as are films of Sb, Bi and compounds.", "properties": {"work of adhesion": {"bar": "missed, with an error in a change of 0.73 J/m² where at most 0.45 was allowed, and 73% of signs right where 80% were needed", "least_change_taken_as_resolved": "0.8 J/m²"}}, "failed": {"a work of adhesion's change between two substrates": "an error in a change of 0.68 J/m², against a bar of 0.45 and 0.60 for predicting no change"}}, "warnings": ["There is no Hubbard U, and no spin unless the metal is a magnet, so electrons that pass to the oxide's cations are poorly described.", "There is no spin–orbit coupling, which weakens the bonds of metallic bismuth, and lowers the conduction edge of a compound of lead or bismuth."], "work_of_adhesion_J_per_m2": 0.84, "work_to_part_J_per_m2": 0.84, "work_to_part_before_sides_relax_J_per_m2": 1.48, "work_to_part_by_PET_MAD_J_per_m2": 0.53, "given_back_as_sides_relax_J_per_m2": {"film": 0.05, "ceramic": 0.58}, "contact_angle_degrees": 140, "metal_surface_energy_J_per_m2": 3.64, "ceramic_surface_energy_mean_of_both_faces_J_per_m2": 0.5, "first_layer_above_highest_ceramic_atom_angstrom": 2.09, "first_layer_to_nearest_ceramic_atom": {"Os–Pb": {"least_angstrom": 2.73, "mean_angstrom": 3.55, "film_atoms": 17, "film_atoms_near_the_least": 4, "near_means_within_angstrom": 0.35}, "Os–O": {"least_angstrom": 2.06, "mean_angstrom": 3.02, "film_atoms": 17, "film_atoms_near_the_least": 5, "near_means_within_angstrom": 0.35}, "Os–W": {"least_angstrom": 3.16, "mean_angstrom": 4.13, "film_atoms": 17, "film_atoms_near_the_least": 3, "near_means_within_angstrom": 0.35}}, "in_the_top_angstrom_of_a_cell_of_the_bare_face": "3 O and 1 Pb", "area_angstrom2": 107.3, "film_principal_strains": [0.0006, -0.023], "angle_as_laid_between_film_shortest_in_plane_bond_and_face_shortest_repeat_degrees": 25.7, "k_mesh": [4, 2, 1], "electron_barrier_with_HSE06_edges_eV": 1.96, "ceramic_HSE06_gap_on_its_mesh_eV": 4.36, "barrier_range_over_the_middle_atoms_eV": 0.62, "barrier_definition": "The bulk's HSE06 conduction edge, lined up on the electrostatic potential at the slab's middle atoms, less the slab's r²SCAN+rVV10 Fermi level. The range is the span of those atoms' line-ups. That span is between single sites of a thin, relaxed slab, and isn't the mean's error. In 173 test designs the innermost atoms alone moved the mean by at most about 0.25 eV.", "bulk_HSE06_and_r2SCAN_edges_seconds_on_16_CPUs": 376, "crystals": ["PbWO₄ is indexed in I41/a, with a = 5.452 Å, c = 11.933 Å, as DFT relaxed it. It started from the Crystallography Open Database's entry 9009813, which PET-MAD relaxed first."], "structure_relaxed_by_PET_MAD": {"cell_angstrom": [[-5.011, 5.035, 0.0], [-11.289, -10.07, 0.0], [0.0, 0.0, 28.594]], "elements": ["Pb", "Pb", "Pb", "O", "O", "O", "O", "O", "O", "O", "O", "O", "W", "W", "W", "O", "O", "O", "O", "O", "O", "W", "W", "W", "O", "O", "O", "O", "O", "O", "O", "O", "O", "Pb", "Pb", "Pb", "Pb", "Pb", "Pb", "O", "O", "O", "O", "O", "O", "O", "O", "O", "W", "W", "W", "O", "O", "O", "O", "O", "O", "W", "W", "W", "O", "O", "O", "O", "O", "O", "O", "O", "O", "Pb", "Pb", "Pb", "Os", "Os", "Os", "Os", "Os", "Os", "Os", "Os", "Os", "Os", "Os", "Os", "Os", "Os", "Os", "Os", "Os", "Os", "Os", "Os", "Os", "Os", "Os", "Os", "Os", "Os", "Os", "Os", "Os", "Os", "Os", "Os", "Os", "Os", "Os", "Os", "Os", "Os", "Os", "Os", "Os", "Os", "Os", "Os", "Os", "Os", "Os", "Os", "Os", "Os", "Os", "Os", "Os", "Os", "Os", "Os", "Os", "Os", "Os", "Os", "Os", "Os", "Os", "Os", "Os", "Os", "Os", "Os"], "positions_angstrom": [[-8.578, -5.43, 5.634], [-15.682, -5.43, 5.634], [-6.486, -0.395, 5.634], [-8.982, -1.136, 5.5], [-11.074, -6.171, 5.5], [-1.878, -1.136, 5.5], [-11.712, -1.904, 6.036], [-13.804, -6.939, 6.036], [-4.608, -1.904, 6.036], [-13.634, -4.142, 6.412], [-4.438, 0.892, 6.412], [-6.531, -4.142, 6.412], [-10.054, -1.877, 6.676], [-12.147, -6.912, 6.676], [-2.95, -1.877, 6.676], [-9.478, -3.591, 6.914], [-11.57, -8.626, 6.914], [-7.385, 1.444, 6.914], [-9.138, -6.584, 7.589], [-4.953, 3.486, 7.589], [-7.046, -1.549, 7.589], [-13.568, -3.242, 7.921], [-4.372, 1.792, 7.921], [-6.465, -3.242, 7.921], [-9.942, -0.999, 8.24], [-12.035, -6.034, 8.24], [-2.839, -0.999, 8.24], [-11.941, -3.136, 8.644], [-2.745, 1.899, 8.644], [-4.838, -3.136, 8.644], [-14.589, -4.162, 9.067], [-5.393, 0.873, 9.067], [-7.486, -4.162, 9.067], [-10.022, -4.692, 9.182], [-0.826, 0.343, 9.182], [-7.93, 0.343, 9.182], [-11.411, -1.139, 10.342], [-13.45, -6.137, 10.332], [-4.352, -1.159, 10.351], [-8.964, -6.7, 10.52], [-4.748, 3.298, 10.689], [-6.787, -1.744, 10.508], [-9.467, -2.795, 10.857], [-11.624, -7.846, 10.935], [-7.421, 2.32, 10.901], [-11.522, -4.978, 11.465], [-2.214, 0.09, 12.064], [-9.375, -0.01, 11.446], [-9.984, -7.647, 11.642], [-5.845, 2.375, 11.735], [-7.855, -2.662, 11.617], [-14.279, -4.208, 11.97], [-5.18, 0.737, 11.936], [-7.211, -4.303, 11.948], [-11.935, -2.344, 12.597], [-2.99, 1.462, 14.396], [-4.994, -2.61, 12.751], [-11.373, -3.999, 12.956], [-2.029, 0.003, 13.809], [-9.296, 0.806, 13.031], [-7.85, -1.741, 13.142], [-10.021, -6.769, 13.19], [-5.785, 3.236, 13.326], [-9.692, -3.875, 13.474], [-11.672, -9.539, 14.449], [-7.604, 1.064, 13.494], [-12.315, -4.649, 14.35], [-3.14, -1.259, 14.503], [-5.146, -5.118, 14.345], [-8.021, -5.586, 13.944], [-14.554, -6.104, 13.9], [-5.898, -0.649, 13.937], [-10.261, 2.372, 16.656], [-7.781, 1.171, 16.635], [-10.396, 5.053, 16.658], [-12.525, 0.912, 16.653], [-10.085, -0.281, 16.522], [-12.662, 3.536, 16.642], [-14.798, -0.593, 16.662], [-12.372, -1.781, 16.639], [-14.923, 2.066, 16.625], [-17.043, -2.062, 16.659], [-14.634, -3.224, 16.65], [-17.23, 0.583, 16.543], [-19.374, -3.528, 16.549], [-16.874, -4.719, 16.557], [-14.501, -5.915, 16.651], [-19.254, -6.259, 16.564], [-16.796, -7.416, 16.643], [-11.786, 2.269, 18.76], [-9.356, 1.071, 18.721], [-11.937, 4.934, 18.747], [-14.073, 0.793, 18.753], [-11.622, -0.398, 18.726], [-14.232, 3.461, 18.722], [-16.369, -0.685, 18.743], [-13.919, -1.878, 18.755], [-11.492, -3.07, 18.716], [-18.643, -2.187, 18.734], [-16.211, -3.367, 18.735], [-13.762, -4.537, 18.742], [-20.914, -3.648, 18.731], [-18.496, -4.841, 18.668], [-16.074, -6.019, 18.736], [-9.484, 3.748, 18.735], [-18.355, -7.501, 18.726], [-10.215, 2.369, 20.938], [-7.783, 1.185, 20.938], [-10.361, 5.035, 20.938], [-12.502, 0.888, 20.938], [-10.07, -0.296, 20.938], [-12.648, 3.554, 20.938], [-14.789, -0.592, 20.938], [-12.356, -1.777, 20.938], [-14.935, 2.073, 20.938], [-17.076, -2.073, 20.938], [-14.643, -3.258, 20.938], [-17.222, 0.592, 20.938], [-19.363, -3.554, 20.938], [-16.93, -4.739, 20.938], [-14.498, -5.923, 20.938], [-19.217, -6.22, 20.938], [-16.784, -7.404, 20.938], [-11.789, 2.271, 23.094], [-9.356, 1.086, 23.094], [-11.934, 4.936, 23.094], [-14.075, 0.79, 23.094], [-11.643, -0.395, 23.094], [-14.221, 3.455, 23.094], [-16.362, -0.691, 23.094], [-13.93, -1.876, 23.094], [-11.497, -3.06, 23.094], [-18.649, -2.172, 23.094], [-16.216, -3.357, 23.094], [-13.784, -4.541, 23.094], [-20.936, -3.653, 23.094], [-18.503, -4.837, 23.094], [-16.071, -6.022, 23.094], [-9.502, 3.752, 23.094], [-18.358, -7.503, 23.094]]}, "structure_relaxed_by_DFT": {"cell_angstrom": [[-5.011, 5.035, 0.0], [-11.289, -10.07, 0.0], [0.0, 0.0, 28.594]], "elements": ["Pb", "Pb", "Pb", "O", "O", "O", "O", "O", "O", "O", "O", "O", "W", "W", "W", "O", "O", "O", "O", "O", "O", "W", "W", "W", "O", "O", "O", "O", "O", "O", "O", "O", "O", "Pb", "Pb", "Pb", "Pb", "Pb", "Pb", "O", "O", "O", "O", "O", "O", "O", "O", "O", "W", "W", "W", "O", "O", "O", "O", "O", "O", "W", "W", "W", "O", "O", "O", "O", "O", "O", "O", "O", "O", "Pb", "Pb", "Pb", "Os", "Os", "Os", "Os", "Os", "Os", "Os", "Os", "Os", "Os", "Os", "Os", "Os", "Os", "Os", "Os", "Os", "Os", "Os", "Os", "Os", "Os", "Os", "Os", "Os", "Os", "Os", "Os", "Os", "Os", "Os", "Os", "Os", "Os", "Os", "Os", "Os", "Os", "Os", "Os", "Os", "Os", "Os", "Os", "Os", "Os", "Os", "Os", "Os", "Os", "Os", "Os", "Os", "Os", "Os", "Os", "Os", "Os", "Os", "Os", "Os", "Os", "Os", "Os", "Os", "Os", "Os", "Os"], "positions_angstrom": [[-8.578, -5.43, 5.634], [-15.682, -5.43, 5.634], [-6.486, -0.395, 5.634], [-8.982, -1.136, 5.5], [-11.074, -6.171, 5.5], [-1.878, -1.136, 5.5], [-11.712, -1.904, 6.036], [-13.804, -6.939, 6.036], [-4.608, -1.904, 6.036], [-13.634, -4.142, 6.412], [-4.438, 0.892, 6.412], [-6.531, -4.142, 6.412], [-10.054, -1.877, 6.676], [-12.147, -6.912, 6.676], [-2.95, -1.877, 6.676], [-9.478, -3.591, 6.914], [-11.57, -8.626, 6.914], [-7.385, 1.444, 6.914], [-9.138, -6.584, 7.589], [-4.953, 3.486, 7.589], [-7.046, -1.549, 7.589], [-13.568, -3.242, 7.921], [-4.372, 1.792, 7.921], [-6.465, -3.242, 7.921], [-9.942, -0.999, 8.24], [-12.035, -6.034, 8.24], [-2.839, -0.999, 8.24], [-11.941, -3.136, 8.644], [-2.745, 1.899, 8.644], [-4.838, -3.136, 8.644], [-14.589, -4.162, 9.067], [-5.393, 0.873, 9.067], [-7.486, -4.162, 9.067], [-10.022, -4.692, 9.182], [-0.826, 0.343, 9.182], [-7.93, 0.343, 9.182], [-11.41, -1.146, 10.369], [-13.461, -6.141, 10.399], [-4.357, -1.158, 10.41], [-8.97, -6.699, 10.493], [-4.798, 3.36, 10.628], [-6.802, -1.725, 10.485], [-9.469, -2.803, 10.807], [-11.632, -7.861, 10.918], [-7.436, 2.303, 10.87], [-11.513, -4.995, 11.378], [-2.245, 0.074, 11.99], [-9.358, -0.038, 11.388], [-9.992, -7.639, 11.627], [-5.855, 2.412, 11.696], [-7.866, -2.65, 11.598], [-14.274, -4.192, 11.972], [-5.128, 0.808, 11.892], [-7.162, -4.265, 11.909], [-11.881, -2.381, 12.549], [-2.997, 1.425, 14.372], [-4.95, -2.62, 12.679], [-11.316, -4.035, 12.892], [-2.03, -0.017, 13.737], [-9.264, 0.798, 12.97], [-7.85, -1.709, 13.111], [-10.052, -6.737, 13.151], [-5.784, 3.268, 13.298], [-9.621, -3.893, 13.36], [-11.708, -9.524, 14.432], [-7.575, 1.07, 13.436], [-12.246, -4.663, 14.3], [-3.136, -1.258, 14.483], [-5.13, -5.09, 14.297], [-7.939, -5.6, 13.939], [-14.497, -6.16, 13.869], [-5.865, -0.649, 13.904], [-10.264, 2.366, 16.602], [-7.773, 1.159, 16.583], [-10.413, 5.048, 16.605], [-12.537, 0.904, 16.592], [-10.074, -0.285, 16.48], [-12.661, 3.516, 16.583], [-14.797, -0.604, 16.605], [-12.37, -1.79, 16.58], [-14.924, 2.058, 16.581], [-17.038, -2.064, 16.607], [-14.633, -3.233, 16.597], [-17.219, 0.59, 16.5], [-19.376, -3.543, 16.513], [-16.876, -4.73, 16.522], [-14.496, -5.926, 16.593], [-19.25, -6.264, 16.537], [-16.793, -7.433, 16.589], [-11.785, 2.259, 18.686], [-9.36, 1.076, 18.675], [-11.946, 4.927, 18.682], [-14.074, 0.784, 18.696], [-11.638, -0.407, 18.685], [-14.232, 3.452, 18.665], [-16.368, -0.695, 18.672], [-13.922, -1.881, 18.681], [-11.502, -3.065, 18.666], [-18.649, -2.182, 18.689], [-16.216, -3.371, 18.672], [-13.774, -4.55, 18.696], [-20.929, -3.654, 18.67], [-18.505, -4.846, 18.64], [-16.071, -6.029, 18.687], [-9.496, 3.737, 18.685], [-18.357, -7.512, 18.668], [-10.221, 2.362, 20.84], [-7.789, 1.178, 20.84], [-10.367, 5.028, 20.84], [-12.508, 0.882, 20.84], [-10.075, -0.303, 20.84], [-12.654, 3.547, 20.84], [-14.795, -0.599, 20.84], [-12.362, -1.784, 20.84], [-14.941, 2.066, 20.84], [-17.082, -2.08, 20.84], [-14.649, -3.265, 20.84], [-17.228, 0.585, 20.84], [-19.369, -3.561, 20.84], [-16.936, -4.746, 20.84], [-14.503, -5.93, 20.84], [-19.223, -6.226, 20.84], [-16.79, -7.411, 20.84], [-11.794, 2.264, 22.996], [-9.362, 1.079, 22.996], [-11.94, 4.929, 22.996], [-14.081, 0.783, 22.996], [-11.649, -0.402, 22.996], [-14.227, 3.448, 22.996], [-16.368, -0.698, 22.996], [-13.936, -1.883, 22.996], [-11.503, -3.067, 22.996], [-18.655, -2.179, 22.996], [-16.222, -3.364, 22.996], [-13.79, -4.548, 22.996], [-20.942, -3.66, 22.996], [-18.509, -4.844, 22.996], [-16.077, -6.029, 22.996], [-9.508, 3.744, 22.996], [-18.364, -7.51, 22.996]]}, "notes_on_the_results": {"warnings": ["The ceramic's top, from which the height is taken, is at its highest O, and 0.41 Å above the bare face's. Of the atoms in its outer 1 Å, 6 of 10 O have risen by 0.17 to 1.72 Å, 1 of 1 W has risen by 0.85 Å and 1 of 10 O has sunk by 0.16 Å. The rest have kept their heights within 0.1 Å.", "In every placing that PET-MAD tried, some atom left its layer, so this interface is not abrupt."]}, "run_times": ["search of a film's placings with PET-MAD (140 atoms): 301 s on 16 vCPUs (AMD EPYC).", "r²SCAN+rVV10 relaxation of a slab, 6 runs (68 to 140 atoms): 71 to 787 s each on 16 vCPUs (AMD EPYC, Intel Xeon).", "r²SCAN+rVV10 levels of a slab (140 atoms): 135 s on 16 vCPUs (Intel Xeon)."]}